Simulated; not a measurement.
{"formula": "FrPdAtO6", "space_group": "P312", "property": "electric field gradients and quadrupole couplings", "method": {"name": "r²SCAN", "program": "dft", "known_error": "In our tests on 74 crystals, 83 quadrupole couplings of various elements lay typically 10% from the measured ones, and within 25% four times in five, though small ones can be far off."}, "notes": ["The gradients are for atoms at rest. Vzz is the tensor's principal value of largest size. A coupling is the size of eQVzz/h, for the isotope's tabulated quadrupole moment Q (Stone, IAEA, INDC(NDS)-0833, 2021).", "Spin–orbit coupling is left out, which can move the gradients at and beside At. In our tests it moved some heavy elements' by next to nothing, and Bi's in Bi₂Se₃ by over half.", "We haven't compared a gradient at Fr and At with measurement, so the known error doesn't cover it.", "The remaining notes are on the crystal's structure and ground state.", "Nearly all the compounds of At and Fr from which the hull is built are copies of like elements' compounds, so a missing competing phase is likelier than usual.", "Spin–orbit coupling, left out unless a result names it, is strong in At. In our r²SCAN tests it raised four astatides' formation energies by 0.2 eV per At atom, lowered KAtF₄'s by as much, and narrowed the astatides' gaps by up to 0.9 eV.", "In our tests on compounds of Rh, Ir, Pd, Pt or Au with oxygen or a halogen, the gap in r²SCAN was typically 30 to 50% narrower than HSE06's, which may itself be too wide."], "values": {"sites": {"Fr": {"Vzz_1e21_V_per_m2": -37.4, "asymmetry": 0.0}, "Pd": {"Vzz_1e21_V_per_m2": null}, "At": {"Vzz_1e21_V_per_m2": 14.6, "asymmetry": 0.0}, "O": {"Vzz_1e21_V_per_m2": -15.1, "asymmetry": 0.61, "Vzz_axis": "at 86° to its shortest bond (to Pd)", "isotope": "17O", "quadrupole_coupling_size_MHz": 9.34, "highest_NQR_line_MHz": 2.63}}}, "structure": {"cell": {"a": 5.296, "c": 7.032}, "sites": [["Fr", "1a", 0, 0, 0], ["Pd", "1d", "1/3", "2/3", 0.5], ["At", "1f", "2/3", "1/3", 0.5], ["O", "6l", 0.0048, 0.3731, 0.6584]], "relaxed_in": "r²SCAN", "starting_structure": "a guess, made by putting other elements into another crystal's structure, with its cell estimated from like compounds, by learned potentials and a fit to DFT's volumes"}, "ground_state": {"method": "r²SCAN", "program": "dft", "energy_above_hull_meV_per_atom": 94, "magnetic_order": "none"}, "notes_on_the_results": {"notes": ["In 10²¹ V/m², Vzz comes out as +1.79 (asymmetry 0.00) at Pd. That isn't given as a value, since it's what is left of large parts that cancel, on which our codes have disagreed.", "By Löwdin's projections, O's p orbital along the axis of Vzz holds 1.90 electrons, and the two across it 1.51 each on average. These counts move charge from anions to cations, so they compare only between sites with like neighbours, and to about 0.03 electron. In our tests such counts followed large changes of a gradient, but not always those of about 10%."]}, "run_times": {"this_property": ["r²SCAN single point with electric field gradients (9 atoms, 294 k-points): 10 s on 4 vCPUs (AMD EPYC).", "r²SCAN single point (9 atoms, 294 k-points): 13 s on 4 vCPUs (AMD EPYC).", "Together these used 92 vCPU-seconds."]}}